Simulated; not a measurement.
{"formula": "Sc2ZnAl9", "space_group": "P4/mmm", "property": "plasma frequency and Fermi velocity", "method": {"name": "r²SCAN", "program": "The DFT code and BoltzTraP2 26.3.1", "known_error": "In our tests on 28 metals, its plasma frequencies missed the measured ones by 13% in the median and were mostly too high, most of all in the magnets Fe and FeSn, at 1.7 and 2.6 times the measured."}, "notes": ["BoltzTraP2 interpolated the bands from 676 irreducible k-points. The sums over the Fermi surface are at 300 K, without spin–orbit coupling. The plasma frequency is Drude's, unscreened. All electrons are taken to have one mean free path λ, which isn't calculated. Correlations that make electrons heavier are left out."], "values": {"plasma_frequency_eV": 5.31, "rms_fermi_velocity_1e5_m_per_s": 6.44, "resistivity_times_mean_free_path_1e-16_ohm_m2": 13.0, "lowest_plasma_frequency_eV": 4.02, "highest_plasma_frequency_eV": 5.85, "resistivity_times_mean_free_path_along_best_axis_1e-16_ohm_m2": 10.9, "resistivity_times_mean_free_path_along_worst_axis_1e-16_ohm_m2": 21.0}, "structure": {"cell": {"a": 4.044, "c": 12.294}, "sites": [["Sc", "2g", 0, 0, 0.3339], ["Zn", "1a", 0, 0, 0], ["Al", "1c", 0.5, 0.5, 0], ["Al", "2e", 0, 0.5, 0.5], ["Al", "2h", 0.5, 0.5, 0.3314], ["Al", "4i", 0, 0.5, 0.1615]], "relaxed_in": "r²SCAN", "starting_structure": "a calculated one from the Alexandria database"}, "ground_state": {"method": "r²SCAN", "program": "dft", "energy_above_hull_meV_per_atom": 54, "magnetic_order": "none"}, "notes_on_the_results": {"notes": ["The plasma frequency is 5.85 eV in the ab plane and 4.02 along c, with a root mean square of 5.31. On their own k-mesh, these sums have 0.44 states per eV and atom at the Fermi level.", "The resistivity times λ is 10.9 × 10⁻¹⁶ Ω m² in the ab plane and 21.0 along c, with a harmonic mean of 13.0."]}, "run_times": {"this_property": ["r²SCAN single point with band energies (12 atoms, 256 k-points, bands at 50 k-points): 17 s on 4 vCPUs (AMD EPYC).", "r²SCAN single point with band energies, 6 runs (12 atoms, 256 k-points): from 5 s (bands at 112 k-points) to 14 s (bands at 676 k-points) on 16 vCPUs (AMD EPYC), summing to 56 s.", "BoltzTraP2, band interpolation and Boltzmann transport, 4 runs (12 atoms, 8 bands): from 8 s (50 irreducible k-points) to 11 s (676 irreducible k-points) on 4 vCPUs (Intel Xeon), summing to 39 s.", "Together these used 19 vCPU-minutes."]}}